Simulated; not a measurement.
{"formula": "C18H24N2O4", "space_group": "P-1", "property": "relaxed structure and formation energy", "method": {"name": "r²SCAN+rVV10", "program": "dft", "known_error": "On molecular and organic crystals with hydrogen in our tests, none with a Hubbard U, it put 14 formation energies 0.1 eV per atom below their measured enthalpies, and made volumes 5% too small, on average. Its competing phases and elements may have used any of our builds. Put on one zero, their energies agreed within 0.13 meV per atom in nine of ten, but about one magnetic run in fifty ended in another state."}, "notes": ["DFT took every step of the relaxation. No distortion of lower symmetry was looked for, except any that an order of spins or orbitals brings, so the crystal may be unstable against one.", "The hull is built from a list of measured and predicted phases of these elements, in the same method. Most of those were relaxed by a learned potential and then loosely by DFT, which in a few left the potential's cell as it was.", "The formation energy leaves out zero-point energy, which matters with so much hydrogen.", "The cohesive energy is relative to free atoms, and not to free molecules.", "An organic compound can lie far above the hull and still keep, since its bonds change only over high barriers.", "The groups are judged by their atoms' distances, and leave out bonds to metals.", "A label such as C1 counts that element's sites, in the structure's order.", "The formation energy is relative to graphite, H₂ molecules, O₂ molecules and N₂ molecules.", "Our list of phases has no other structure of this formula, so none was compared.", "In a crystal of molecules, the gap in r²SCAN+rVV10 was typically 35 to 45% narrower than by G₀W₀ in our tests."], "structure": {"cell": {"a": 6.765, "b": 6.911, "c": 10.494, "alpha": 77.27, "beta": 72.81, "gamma": 60.89}, "sites": [["C", "2i", 0.0547, 0.4367, 0.1681], ["C", "2i", 0.0712, 0.056, 0.5035], ["C", "2i", 0.1653, 0.9738, 0.6298], ["C", "2i", 0.1909, 0.5519, 0.1714], ["C", "2i", 0.2258, 0.7052, 0.0676], ["C", "2i", 0.2856, 0.0938, 0.6522], ["C", "2i", 0.2886, 0.5087, 0.2805], ["C", "2i", 0.352, 0.8078, 0.0775], ["C", "2i", 0.412, 0.619, 0.2825], ["H", "2i", 0.0254, 0.606, 0.7307], ["H", "2i", 0.027, 0.9858, 0.719], ["H", "2i", 0.0351, 0.7633, 0.5003], ["H", "2i", 0.0807, 0.4603, 0.8876], ["H", "2i", 0.1553, 0.7469, 0.9794], ["H", "2i", 0.1691, 0.2816, 0.1201], ["H", "2i", 0.2158, 0.0243, 0.4158], ["H", "2i", 0.2659, 0.3934, 0.3653], ["H", "2i", 0.2899, 0.7973, 0.6295], ["H", "2i", 0.3792, 0.9279, 0.9977], ["H", "2i", 0.4312, 0.1081, 0.7832], ["H", "2i", 0.4867, 0.5938, 0.3669], ["O", "2i", 0.3174, 0.2411, 0.5746], ["O", "2i", 0.3531, 0.0218, 0.7675], ["N", "2i", 0.4435, 0.7673, 0.1833]], "relaxed_in": "r²SCAN+rVV10", "before_relaxation": {"source": "a measured one from the Crystallography Open Database", "space_group": "P1", "cell": {"a": 6.948, "b": 7.162, "c": 10.509, "alpha": 78.17, "beta": 73.89, "gamma": 62.48}, "sites": [["C", "1a", 0, 0, 0], ["C", "1a", 0.0203, 0.36, 0.6617], ["C", "1a", 0.0857, 0.9283, 0.1266], ["C", "1a", 0.1456, 0.4824, 0.6669], ["C", "1a", 0.1705, 0.632, 0.5681], ["C", "1a", 0.2075, 0.0399, 0.1512], ["C", "1a", 0.2384, 0.4461, 0.7772], ["C", "1a", 0.287, 0.7425, 0.5779], ["C", "1a", 0.3523, 0.5626, 0.7806], ["C", "1a", 0.5084, 0.33, 0.2126], ["C", "1a", 0.5751, 0.1483, 0.4127], ["C", "1a", 0.6219, 0.4413, 0.2156], ["C", "1a", 0.6521, 0.8503, 0.8419], ["C", "1a", 0.6914, 0.2535, 0.4246], ["C", "1a", 0.7173, 0.407, 0.3216], ["C", "1a", 0.775, 0.9674, 0.8604], ["C", "1a", 0.8391, 0.5293, 0.329], ["C", "1a", 0.86, 0.8926, 0.9901], ["H", "1a", 0.0437, 0.3338, 0.5695], ["H", "1a", 0.0743, 0.2248, 0.716], ["H", "1a", 0.1084, 0.6612, 0.4924], ["H", "1a", 0.1274, 0.9689, 0.9232], ["H", "1a", 0.1862, 0.7754, 0.1263], ["H", "1a", 0.2243, 0.3443, 0.8484], ["H", "1a", 0.3027, 0.8455, 0.508], ["H", "1a", 0.3337, 0.0537, 0.2823], ["H", "1a", 0.4149, 0.5382, 0.8555], ["H", "1a", 0.4442, 0.3588, 0.1378], ["H", "1a", 0.5196, 0.8405, 0.7132], ["H", "1a", 0.5596, 0.045, 0.4824], ["H", "1a", 0.635, 0.5429, 0.144], ["H", "1a", 0.6746, 0.1204, 0.8598], ["H", "1a", 0.732, 0.9241, 0.0666], ["H", "1a", 0.7398, 0.6473, 0.3836], ["H", "1a", 0.7532, 0.2235, 0.5005], ["H", "1a", 0.8615, 0.442, 0.6964], ["H", "1a", 0.8897, 0.5843, 0.2392], ["H", "1a", 0.9025, 0.9478, 0.7845], ["H", "1a", 0.9092, 0.155, 0.9955], ["H", "1a", 0.9504, 0.7375, 0.9946], ["H", "1a", 0.9582, 0.9455, 0.2022], ["H", "1a", 0.9676, 0.4363, 0.3689], ["O", "1a", 0.2423, 0.177, 0.0733], ["O", "1a", 0.2716, 0.9746, 0.2646], ["O", "1a", 0.587, 0.9148, 0.7251], ["O", "1a", 0.6167, 0.7135, 0.9193], ["N", "1a", 0.3759, 0.7071, 0.6821], ["N", "1a", 0.4814, 0.1825, 0.3082]]}}, "values": {"formation_energy_eV_per_atom": -0.267, "energy_above_hull_meV_per_atom": 131, "cohesive_energy_eV_per_atom": 4.76, "band_gap_eV": 4.15, "gap_is_direct": false, "least_direct_gap_eV": 4.21, "density_g_per_cm3": 1.35, "volume_Å3_per_atom": 8.5, "magnetic_order": "none", "covalent_groups_of_non_metals_per_formula_unit": {"C6H10O4": 1, "C6H7N": 2}, "dimensions_of_bonding": 0, "is_polar": false, "nearest_neighbours_Å": {"H–O": 1.03, "C–H": 1.08, "C–O": 1.22, "C–N": 1.34, "C–C": 1.38}, "neighbours": {"C1": "3 H (2 at 1.09 and 1 at 1.10 Å) and 1 C at 1.49 Å", "C2 and C3": "2 H at 1.09 to 1.10 Å (106° apart) and 2 C at 1.50 to 1.53 Å (C–C–C 112 to 115°)", "C4": "3 C (1 at 1.39, 1 at 1.40 and 1 at 1.49 Å)", "C5 and C7": "1 H at 1.08 Å and 2 C at 1.38 to 1.40 Å (C–C–C 119°)", "C6": "2 O at 1.22 and 1.33 Å (123° apart) and 1 C at 1.50 Å", "C8 and C9": "1 H at 1.08 to 1.09 Å, 1 N at 1.34 Å and 1 C at 1.38 Å (N–C–C 123°)", "H1, H2, H3, H4, H5, H6, H7, H8, H9, H10 and H12": "1 C at 1.08 to 1.10 Å", "H11": "1 O at 1.03 Å, facing 1 N at 1.61 Å (O–H···N 176°)", "O1": "1 C at 1.22 Å", "O2": "1 H at 1.03 Å and 1 C at 1.33 Å", "N": "2 C at 1.34 Å (118° apart)"}, "lowest_mixture_of_other_formulas": [{"formula": "C", "share_of_atoms": 0.323}, {"formula": "NH3·H2O", "space_group": "Pbca", "share_of_atoms": 0.292, "formation_energy_eV_per_atom": -0.675}, {"formula": "CH4", "space_group": "I-43m", "share_of_atoms": 0.26, "formation_energy_eV_per_atom": -0.258, "structure_is_from": "the Materials Project"}, {"formula": "H2O", "space_group": "R-3", "share_of_atoms": 0.125, "formation_energy_eV_per_atom": -1.067, "structure_is_from": "the Materials Project"}], "energy_above_that_mixture_meV_per_atom": 131}, "measured": ["The calculation began from the structure of COD 7217223 (Batisai et al., CrystEngComm, 2014, doi:10.1039/C4CE01298D).", "Measured: volume 9.02 Å³/atom (93 K, diffraction)."], "notes_on_the_results": {"notes": ["Its volume ends 8% smaller than in the measured structure from which it began. The calculation leaves out thermal and zero-point expansion.", "The crystal's relaxation began in space group P1 with 48 atoms in the primitive cell, and ended within 0.03 Å of the higher symmetry of space group P-1.", "The strongest bonds, judged by their lengths, form separate C₆H₁₀O₄ and C₆H₇N groups, and the shortest contact between those is H–N at 1.61 Å. Between atoms other than H it is O–N at 2.64 Å.", "No moments survive from a start with parallel spins.", "The band gap is indirect, from the zone-boundary point k = (0, 0, 0.5) to the zone-boundary point k = (0, 0.5, 0.5). The least direct gap lies at the zone-boundary point k = (0, 0.5, 0.5). Here k is in the reciprocal axes of the conventional cell."]}, "run_times": {"relaxation_and_ground_state": ["The learned potential PET-MAD, first guess at the structure, which DFT may not use (48 atoms): 60 s on 4 vCPUs (AMD EPYC).", "r²SCAN+rVV10 single point, 2 runs (48 atoms, 24 k-points, spin-polarised): 14 s each on 16 vCPUs (AMD EPYC).", "r²SCAN+rVV10 relaxation, 6 runs (48 atoms): from 12 s (24 k-points, 2 steps) to 35 s (24 k-points, 11 steps) on 16 vCPUs (AMD EPYC), summing to 2.8 min.", "r²SCAN+rVV10 single point with band energies, 2 runs (48 atoms, 24 k-points): 18 s (bands at 60 k-points) and 25 s (bands at 105 k-points) on 16 vCPUs (AMD EPYC).", "Together these used 67 vCPU-minutes."]}}